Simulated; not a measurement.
{"formula": "Dy2NiMnO6", "space_group": "P2_1/c", "property": "Bader charges", "method": {"name": "r²SCAN+U (U = 2.4 eV on Ni and 1.7 eV on Mn), with Bader's analysis of the density", "program": "our DFT code", "known_error": "In our tests on ten compounds of lanthanides with 4f in the core, our DFT code's charge on the lanthanide was 0.03 to 0.08 e higher than VASP's, and no other element's differed by more."}, "notes": ["A Bader charge is not an oxidation state: in a salt it's usually smaller, and in an alloy it also counts how the atoms share the space.", "Our own script averages the atoms' charges, and gives any maximum of the density on a bond between two like atoms of a non-metal or metalloid to those atoms.", "The remaining notes are on the crystal's structure and ground state.", "Dy is calculated as trivalent, with its 4f electrons held in the core, so their moment and levels are left out. Its PAW file is pslibrary's, regenerated with an added f projector that was set by agreement with VASP.", "In our tests on oxides, the gap in r²SCAN with a U missed measured ones by 0.5 eV on average, and was about as often too wide as too narrow.", "r²SCAN+U can choose the wrong magnetic order, or give one to a crystal that really has none."], "values": {"mean_charges_e": {"Dy": 2.21, "Ni": 1.33, "Mn": 1.98, "O": -1.29}, "mean_basin_volumes_Å3": {"Dy": 12.7, "Ni": 8.2, "Mn": 6.5, "O": 11.3}}, "structure": {"cell": {"a": 5.211, "b": 5.541, "c": 9.083, "beta": 124.54}, "sites": [["Dy", "4e", 0.2296, 0.0717, 0.749], ["Ni", "2a", 0, 0, 0], ["Mn", "2d", 0.5, 0, 0.5], ["O", "4e", 0.1512, 0.1872, 0.4487], ["O", "4e", 0.2614, 0.7082, 0.444], ["O", "4e", 0.364, 0.0342, 0.2581]], "relaxed_in": "r²SCAN+U (U = 2.4 eV on Ni and 1.7 eV on Mn)", "starting_structure": "a calculated one from the Open Quantum Materials Database"}, "ground_state": {"method": "r²SCAN+U", "program": "our DFT code", "energy_above_hull_meV_per_atom": 0, "magnetic_order_without_4f_moments": "ferromagnetic"}, "run_times": {"this_property": ["Our DFT code, r²SCAN+U single point with Bader charges (20 atoms, 200 k-points, spin-polarised): 39 s on 16 vCPUs (AMD EPYC)."]}}